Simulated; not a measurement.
{"formula": "FeNi", "space_group": "P4/mmm", "property": "surface energy and work function", "of": {"face": "(1 0 0)", "termination": "half a plane of Ni, with Fe at 1.26 Å beneath it as cut"}, "method": {"name": "r²SCAN on a slab", "program": "dft", "known_error": "In our r²SCAN tests on four faces of Fe and Ni, work functions were 0.25 to 1.0 eV too low, and Fe's mean surface energy matched measurement; other magnets' are untested."}, "notes": ["The slab was started in the crystal's magnetic order, and no other was tried at the face.", "The surface stress is rough: in our test on one face of a metal, it went from 0.8 to 1.9 N/m with the mesh and the thickness.", "The moments are sizes, for each element's outermost atoms, however deep those lie. Each is within a sphere whose radius is about 0.4 of its atom's shortest bond, so a change in that bond at the face changes the value by that alone.", "The cut leaves half of one plane on each side, and a face that ends in a whole plane can have very different values.", "The cut breaks 45.0 Fe–Ni (2.51 Å), 11.3 Fe–Fe (2.51 Å) and 11.3 Ni–Ni (2.51 Å) bonds per nm², for the two new faces together.", "The slab is bare and stoichiometric. A learned potential (PET-OMat) chose its cut and starting positions, from which r²SCAN relaxed it. A reconstruction may have been missed, and no other thickness was tried.", "The remaining notes are on the crystal's structure and ground state.", "r²SCAN can give a metal moments that are too large, or that the real one lacks, and can choose the wrong order."], "structure": {"cell": {"a": 2.513, "c": 3.533}, "sites": [["Fe", "1a", 0, 0, 0], ["Ni", "1d", 0.5, 0.5, 0.5]], "relaxed_in": "r²SCAN", "starting_structure": "a measured one from the Crystallography Open Database", "slab": {"atoms": 24, "thickness_A": 15.1, "surface_cell": {"a": 2.51, "b": 7.07, "gamma": 90.0}}}, "values": {"surface_energy_J_per_m2": 2.67, "work_function_eV": 4.26, "tensile_surface_stress_averaged_over_directions_N_per_m": 1.3, "outer_atoms_move_out_from_slab_middle_A": {"Ni": -0.13}, "moment_within_spheres_of_topmost_atoms_μB": {"Ni": 0.85, "Fe": 3.09}, "their_moment_within_spheres_in_the_crystal_μB": {"Ni": 0.76, "Fe": 2.95}}, "ground_state": {"method": "r²SCAN", "program": "dft", "energy_above_hull_meV_per_atom": 0, "magnetic_order": "ferromagnetic"}, "notes_on_the_results": {"notes": ["Another cut of this face gives 2.57 J/m², as the mean of its two sides."]}, "run_times": {"this_property": ["The learned potential PET-OMat, first guess at the structure, which DFT may not use (2 atoms): 11 s on 4 vCPUs (Intel Xeon).", "The learned potential PET-OMat, screening and relaxations of candidate slabs, 3 runs (at most 96 atoms): from 12 s (1 face) to 36 s (12 faces) on 16 vCPUs, summing to 73 s.", "r²SCAN relaxation in a fixed cell, 4 runs (spin-polarised, cell with vacuum): from 59 s (8 atoms, 225 k-points, 4 steps) to 7.6 min (24 atoms, 90 k-points, 4 steps) on 16 vCPUs, summing to 12 min.", "r²SCAN single point, 3 runs (spin-polarised, cell with vacuum): from 64 s (12 atoms, 352 k-points) to 7.7 min (24 atoms, 176 k-points) on 16 vCPUs (AMD EPYC), summing to 11 min.", "r²SCAN single point, 5 runs (spin-polarised): from 33 s (2 atoms, 9,196 k-points) to 2.9 min (8 atoms, 484 k-points, cell with vacuum) on 4 vCPUs (AMD EPYC), summing to 7.9 min.", "Together these used 6.9 vCPU-hours.", "These runs were for 4 cuts of its faces together."]}}